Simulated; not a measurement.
{"material": "monolayer TiS₃ on Ru(0001)", "family": "contacts to monolayer semiconductors", "design": {"channel": "TiS3", "contact": "Ru", "face": null}, "system": "monolayer TiS₃ on Ru(0001)", "channel": "TiS₃", "contact": "Ru", "contact_structure": "hcp", "contact_face": "(0001)", "method": "One unstrained sheet on a slab of the contact, relaxed in r²SCAN+rVV10 by our DFT code, with 0.1 eV of Gaussian smearing, from a structure that the learned potential PET-MAD had chosen and relaxed. The free sheet's HSE06 band edges, with spin–orbit shifts from r²SCAN in VASP, are placed by the electrostatic potential at the sheet's innermost atoms. The values are the cells' weighted mean.", "check_against_measurements": {"summary": "Against published spectra of 18 monolayers on clean conductors (such as those of Bruix et al.), hole barriers were 0.20 eV off (root mean square, and 0.64 at worst), and the change from one channel to another 0.13 eV off, while three monolayer transistors' electron barriers (Xing et al. and Liu et al.) were 0.16 to 0.63 eV under the calculated ones. The change from one contact to another is much less sure: in those spectra it was 0.23 eV off, no better than predicting no change (0.20), and in devices, mostly of thicker flakes that were calculated as one sheet, it was 0.34 eV off against 0.42, a gain that rests on one laboratory's series, with only 5 of 14 large calculated changes measured at half their size or more. One more measured contact gave no result, as its relaxation didn't settle. A later comparison, with one spectrum each of MoSSe, WSSe, PtTe₂, phosphorene, arsenene and PbI₂ (such as that of Sakano et al.), was worse: their hole barriers were 0.38 eV off (0.73 for phosphorene), and a change of channel 0.41 eV, against 0.73 for predicting none. Beyond those, only the dichalcogenides of Mo and W, PtSe₂, InSe and GaSe were compared. The other properties, the metallic compounds and most of the other contacts weren't.", "properties": {"electron barrier": {"bar": "missed, with an error of 0.23 eV in a change of contact in spectra, against 0.20 for predicting no change, though it met the bar in devices and, over all the spectra, for a change of channel", "least_change_taken_as_resolved": "0.45 eV"}, "hole barrier": {"bar": "missed, with an error of 0.23 eV in a change of contact in spectra, against 0.20 for predicting no change, though it met the bar in devices and, over all the spectra, for a change of channel", "least_change_taken_as_resolved": "0.45 eV"}}, "failed": {"a barrier's change between two contacts, against spectra": "an error in a change of 0.23 eV, against a bar of 0.40 and 0.20 for predicting no change, though it beat that against devices"}}, "limits": "This is an ideal, clean and static contact to an undoped sheet, unlike a metal that is evaporated straight onto one. The free sheet's edges are moved rigidly, which leaves out the contact's screening of the gap and the mixing of their states. Barriers read from transistors can be far lower. Only pure Fe, Co and Ni have spin, and no charge density wave is looked for. The sheet can shift one thin slab's work function by up to about 0.3 eV.", "caution": "Some of these results are doubtful; see the notes after them.", "definitions": "The electron barrier is the sheet's conduction edge less the Fermi level, and the hole barrier the Fermi level less its valence edge. The spacing is between the two facing planes of atoms. The work of separation parts the two without letting either relax.", "free_sheet": {"structure": "ZrSe₃ type", "lattice_A": [3.401, 5.006], "ionisation_energy_eV": 5.817, "electron_affinity_eV": 4.702}, "values": {"electron_barrier_eV": 0.13, "hole_barrier_eV": 0.985, "work_function_of_slab_underside_eV": 5.25, "vacuum_level_change_on_adding_sheet_eV": -0.313, "rigid_work_of_separation_J_per_m2": 2.917, "spacing_between_outer_planes_A": 2.156}, "cells": [{"contact_thickness": "5 planes", "contact_strains": [-0.0176, -0.0366], "area_A2": 119.18, "weight": 0.5, "values": {"electron_barrier_eV": 0.131, "hole_barrier_eV": 0.984, "work_function_of_slab_underside_eV": 5.233, "vacuum_level_change_on_adding_sheet_eV": -0.296, "rigid_work_of_separation_J_per_m2": 2.966, "spacing_between_outer_planes_A": 2.142}, "largest_force_eV_per_A": 0.018, "structure_from_learned_potential": {"cell_A": [[3.401, 10.012, 0.0], [-10.203, 5.006, 0.0], [0.0, 0.0, 30.496]], "symbols": ["Ti", "Ti", "S", "S", "S", "S", "S", "S", "Ti", "Ti", "S", "S", "S", "S", "S", "S", "Ti", "Ti", "S", "S", "S", "S", "S", "S", "Ti", "Ti", "S", "S", "S", "S", "S", "S", "Ti", "Ti", "S", "S", "S", "S", "S", "S", "Ti", "Ti", "S", "S", "S", "S", "S", "S", "Ti", "Ti", "S", "S", "S", "S", "S", "S", "Ru", "Ru", "Ru", "Ru", "Ru", "Ru", "Ru", "Ru", "Ru", "Ru", "Ru", "Ru", "Ru", "Ru", "Ru", "Ru", "Ru", "Ru", "Ru", "Ru", "Ru", "Ru", "Ru", "Ru", "Ru", "Ru", "Ru", "Ru", "Ru", "Ru", "Ru", "Ru", "Ru", "Ru", "Ru", "Ru", "Ru", "Ru", "Ru", "Ru", "Ru", "Ru", "Ru", "Ru", "Ru", "Ru", "Ru", "Ru", "Ru", "Ru", "Ru", "Ru", "Ru", "Ru", "Ru", "Ru", "Ru", "Ru", "Ru", "Ru", "Ru", "Ru", "Ru", "Ru", "Ru", "Ru", "Ru", "Ru", "Ru", "Ru", "Ru", "Ru", "Ru", "Ru", "Ru", "Ru", "Ru", "Ru", "Ru", "Ru", "Ru", "Ru", "Ru", "Ru", "Ru", "Ru", "Ru", "Ru", "Ru", "Ru", "Ru", "Ru", "Ru", "Ru", "Ru", "Ru", "Ru", "Ru", "Ru", "Ru"], "positions_A": [[-8.088, 13.732, 21.961], [-6.372, 16.298, 19.231], [-8.071, 14.996, 17.664], [-6.38, 14.724, 23.477], [-8.178, 17.415, 17.912], [-6.319, 17.714, 23.492], [-8.03, 16.212, 21.074], [-6.381, 13.805, 20.214], [-8.04, 18.723, 22.022], [-6.36, 21.257, 19.249], [-8.007, 19.736, 17.902], [-6.31, 19.751, 23.479], [-8.247, 22.337, 17.504], [-6.402, 22.747, 23.42], [-7.987, 21.203, 21.073], [-6.35, 18.728, 20.242], [-4.662, 13.75, 21.966], [-2.933, 16.378, 19.372], [-4.572, 15.194, 17.898], [-2.97, 14.761, 23.468], [-4.975, 17.779, 17.632], [-2.9, 17.722, 23.406], [-4.683, 16.279, 21.048], [-2.922, 13.84, 20.204], [-4.622, 18.733, 21.971], [-2.94, 21.407, 19.226], [-4.744, 20.19, 17.848], [-2.887, 19.759, 23.392], [-4.631, 22.461, 17.843], [-2.977, 22.701, 23.416], [-4.648, 21.258, 21.012], [-2.951, 18.776, 20.129], [-1.286, 8.713, 21.856], [0.524, 11.194, 19.366], [-1.276, 10.397, 17.72], [0.381, 9.765, 23.374], [-1.212, 13.075, 17.358], [0.445, 12.699, 23.496], [-1.322, 11.289, 20.92], [0.422, 8.732, 20.121], [-1.252, 13.733, 22.005], [0.629, 16.174, 19.329], [-1.21, 15.346, 17.962], [0.452, 14.74, 23.493], [-1.937, 17.628, 17.336], [0.452, 17.731, 23.392], [-1.194, 16.239, 21.037], [0.438, 13.713, 20.241], [-1.219, 18.705, 21.862], [0.356, 21.587, 19.117], [-1.222, 20.397, 17.577], [0.446, 19.769, 23.315], [-1.33, 22.94, 17.855], [0.426, 22.731, 23.463], [-1.213, 21.305, 20.937], [0.44, 18.664, 20.022], [-5.097, 13.009, 15.529], [-5.949, 10.529, 15.529], [-3.415, 11.0, 15.519], [-0.847, 11.477, 15.656], [-6.844, 8.011, 15.677], [-4.234, 8.543, 15.538], [-1.684, 9.009, 15.922], [0.867, 9.532, 15.518], [-7.673, 5.478, 15.544], [-5.076, 5.966, 15.724], [-2.533, 6.534, 15.498], [-0.012, 7.02, 15.524], [2.539, 7.513, 15.518], [-5.963, 3.507, 15.513], [-3.4, 3.997, 15.51], [-0.864, 4.544, 15.541], [1.701, 5.04, 15.515], [-1.678, 2.048, 15.552], [0.846, 2.524, 15.52], [-0.02, -0.004, 15.548], [-3.684, 12.515, 13.452], [-4.535, 10.012, 13.452], [-1.984, 10.513, 13.452], [0.567, 11.013, 13.452], [-5.385, 7.509, 13.452], [-2.834, 8.01, 13.452], [-0.283, 8.51, 13.452], [2.267, 9.011, 13.452], [-6.235, 5.006, 13.452], [-3.684, 5.507, 13.452], [-1.134, 6.007, 13.452], [1.417, 6.508, 13.452], [-6.235, 12.014, 13.452], [-4.535, 3.004, 13.452], [-1.984, 3.504, 13.452], [0.567, 4.005, 13.452], [-7.086, 9.511, 13.452], [-0.283, 1.502, 13.452], [-7.936, 7.008, 13.452], [-8.786, 4.505, 13.452], [-5.102, 13.016, 11.272], [-5.952, 10.513, 11.272], [-3.401, 11.013, 11.272], [-0.85, 11.514, 11.272], [-6.802, 8.01, 11.272], [-4.251, 8.51, 11.272], [-1.7, 9.011, 11.272], [0.85, 9.511, 11.272], [-7.652, 5.507, 11.272], [-5.102, 6.007, 11.272], [-2.551, 6.508, 11.272], [0.0, 7.008, 11.272], [2.551, 7.509, 11.272], [-5.952, 3.504, 11.272], [-3.401, 4.005, 11.272], [-0.85, 4.505, 11.272], [1.7, 5.006, 11.272], [-1.7, 2.002, 11.272], [0.85, 2.503, 11.272], [0.0, 0.0, 11.272], [-3.684, 12.515, 9.096], [-4.535, 10.012, 9.096], [-1.984, 10.513, 9.096], [0.567, 11.013, 9.096], [-5.385, 7.509, 9.096], [-2.834, 8.01, 9.096], [-0.283, 8.51, 9.096], [2.267, 9.011, 9.096], [-6.235, 5.006, 9.096], [-3.684, 5.507, 9.096], [-1.134, 6.007, 9.096], [1.417, 6.508, 9.096], [-6.235, 12.014, 9.096], [-4.535, 3.004, 9.096], [-1.984, 3.504, 9.096], [0.567, 4.005, 9.096], [-7.086, 9.511, 9.096], [-0.283, 1.502, 9.096], [-7.936, 7.008, 9.096], [-8.786, 4.505, 9.096], [-5.102, 13.016, 7.0], [-5.952, 10.513, 7.0], [-3.401, 11.013, 7.0], [-0.85, 11.514, 7.0], [-6.802, 8.01, 7.0], [-4.251, 8.51, 7.0], [-1.7, 9.011, 7.0], [0.85, 9.511, 7.0], [-7.652, 5.507, 7.0], [-5.102, 6.007, 7.0], [-2.551, 6.508, 7.0], [0.0, 7.008, 7.0], [2.551, 7.509, 7.0], [-5.952, 3.504, 7.0], [-3.401, 4.005, 7.0], [-0.85, 4.505, 7.0], [1.7, 5.006, 7.0], [-1.7, 2.002, 7.0], [0.85, 2.503, 7.0], [0.0, 0.0, 7.0]]}, "structure_after_dft": {"cell_A": [[3.401, 10.012, 0.0], [-10.203, 5.006, 0.0], [0.0, 0.0, 30.496]], "symbols": ["Ti", "Ti", "S", "S", "S", "S", "S", "S", "Ti", "Ti", "S", "S", "S", "S", "S", "S", "Ti", "Ti", "S", "S", "S", "S", "S", "S", "Ti", "Ti", "S", "S", "S", "S", "S", "S", "Ti", "Ti", "S", "S", "S", "S", "S", "S", "Ti", "Ti", "S", "S", "S", "S", "S", "S", "Ti", "Ti", "S", "S", "S", "S", "S", "S", "Ru", "Ru", "Ru", "Ru", "Ru", "Ru", "Ru", "Ru", "Ru", "Ru", "Ru", "Ru", "Ru", "Ru", "Ru", "Ru", "Ru", "Ru", "Ru", "Ru", "Ru", "Ru", "Ru", "Ru", "Ru", "Ru", "Ru", "Ru", "Ru", "Ru", "Ru", "Ru", "Ru", "Ru", "Ru", "Ru", "Ru", "Ru", "Ru", "Ru", "Ru", "Ru", "Ru", "Ru", "Ru", "Ru", "Ru", "Ru", "Ru", "Ru", "Ru", "Ru", "Ru", "Ru", "Ru", "Ru", "Ru", "Ru", "Ru", "Ru", "Ru", "Ru", "Ru", "Ru", "Ru", "Ru", "Ru", "Ru", "Ru", "Ru", "Ru", "Ru", "Ru", "Ru", "Ru", "Ru", "Ru", "Ru", "Ru", "Ru", "Ru", "Ru", "Ru", "Ru", "Ru", "Ru", "Ru", "Ru", "Ru", "Ru", "Ru", "Ru", "Ru", "Ru", "Ru", "Ru", "Ru", "Ru", "Ru", "Ru"], "positions_A": [[-8.204, 13.733, 21.924], [-6.561, 16.208, 19.331], [-8.121, 14.83, 17.649], [-6.5, 14.727, 23.449], [-8.285, 17.393, 17.935], [-6.434, 17.724, 23.484], [-8.231, 16.209, 21.089], [-6.486, 13.776, 20.19], [-8.163, 18.724, 22.015], [-6.455, 21.275, 19.137], [-8.12, 19.794, 17.887], [-6.424, 19.763, 23.474], [-8.246, 22.351, 17.513], [-6.525, 22.739, 23.372], [-8.071, 21.215, 21.034], [-6.502, 18.715, 20.253], [-4.772, 13.751, 21.933], [-3.095, 16.397, 19.363], [-4.711, 15.282, 17.894], [-3.089, 14.772, 23.45], [-5.136, 17.455, 17.87], [-3.017, 17.744, 23.375], [-4.807, 16.264, 21.073], [-3.038, 13.813, 20.176], [-4.757, 18.752, 21.934], [-3.049, 21.335, 19.145], [-4.794, 20.064, 17.869], [-3.01, 19.782, 23.371], [-4.699, 22.567, 17.826], [-3.094, 22.703, 23.385], [-4.755, 21.274, 20.946], [-3.063, 18.787, 20.11], [-1.391, 8.732, 21.812], [0.319, 11.229, 19.315], [-1.319, 10.336, 17.701], [0.268, 9.757, 23.358], [-1.194, 13.064, 17.344], [0.308, 12.727, 23.503], [-1.441, 11.307, 20.937], [0.316, 8.747, 20.081], [-1.372, 13.76, 21.98], [0.545, 16.214, 19.309], [-1.302, 15.395, 18.038], [0.337, 14.769, 23.485], [-2.188, 17.598, 17.276], [0.346, 17.749, 23.351], [-1.304, 16.272, 21.023], [0.328, 13.732, 20.234], [-1.336, 18.737, 21.84], [0.278, 21.477, 19.088], [-1.158, 20.204, 17.429], [0.345, 19.787, 23.295], [-1.413, 22.813, 17.908], [0.299, 22.742, 23.446], [-1.334, 21.256, 20.898], [0.325, 18.706, 19.982], [-5.089, 13.004, 15.57], [-5.966, 10.532, 15.545], [-3.411, 11.012, 15.539], [-0.847, 11.47, 15.701], [-6.833, 8.024, 15.488], [-4.221, 8.544, 15.716], [-1.678, 9.006, 15.693], [0.876, 9.527, 15.526], [-7.681, 5.468, 15.546], [-5.08, 5.962, 15.752], [-2.539, 6.514, 15.535], [-0.006, 6.999, 15.559], [2.535, 7.496, 15.534], [-5.966, 3.506, 15.536], [-3.401, 3.994, 15.533], [-0.865, 4.524, 15.573], [1.711, 5.015, 15.549], [-1.668, 2.026, 15.603], [0.887, 2.506, 15.571], [-0.015, -0.016, 15.565], [-3.684, 12.515, 13.464], [-4.535, 10.012, 13.464], [-1.984, 10.513, 13.464], [0.567, 11.013, 13.464], [-5.385, 7.509, 13.464], [-2.834, 8.01, 13.464], [-0.283, 8.51, 13.464], [2.267, 9.011, 13.464], [-6.235, 5.006, 13.464], [-3.684, 5.507, 13.464], [-1.134, 6.007, 13.464], [1.417, 6.508, 13.464], [-6.235, 12.014, 13.464], [-4.535, 3.004, 13.464], [-1.984, 3.504, 13.464], [0.567, 4.005, 13.464], [-7.086, 9.511, 13.464], [-0.283, 1.502, 13.464], [-7.936, 7.008, 13.464], [-8.786, 4.505, 13.464], [-5.102, 13.016, 11.291], [-5.952, 10.513, 11.291], [-3.401, 11.013, 11.291], [-0.85, 11.514, 11.291], [-6.802, 8.01, 11.291], [-4.251, 8.51, 11.291], [-1.7, 9.011, 11.291], [0.85, 9.511, 11.291], [-7.652, 5.507, 11.291], [-5.102, 6.007, 11.291], [-2.551, 6.508, 11.291], [0.0, 7.008, 11.291], [2.551, 7.509, 11.291], [-5.952, 3.504, 11.291], [-3.401, 4.005, 11.291], [-0.85, 4.505, 11.291], [1.7, 5.006, 11.291], [-1.7, 2.002, 11.291], [0.85, 2.503, 11.291], [0.0, 0.0, 11.291], [-3.684, 12.515, 9.128], [-4.535, 10.012, 9.128], [-1.984, 10.513, 9.128], [0.567, 11.013, 9.128], [-5.385, 7.509, 9.128], [-2.834, 8.01, 9.128], [-0.283, 8.51, 9.128], [2.267, 9.011, 9.128], [-6.235, 5.006, 9.128], [-3.684, 5.507, 9.128], [-1.134, 6.007, 9.128], [1.417, 6.508, 9.128], [-6.235, 12.014, 9.128], [-4.535, 3.004, 9.128], [-1.984, 3.504, 9.128], [0.567, 4.005, 9.128], [-7.086, 9.511, 9.128], [-0.283, 1.502, 9.128], [-7.936, 7.008, 9.128], [-8.786, 4.505, 9.128], [-5.102, 13.016, 7.039], [-5.952, 10.513, 7.039], [-3.401, 11.013, 7.039], [-0.85, 11.514, 7.039], [-6.802, 8.01, 7.039], [-4.251, 8.51, 7.039], [-1.7, 9.011, 7.039], [0.85, 9.511, 7.039], [-7.652, 5.507, 7.039], [-5.102, 6.007, 7.039], [-2.551, 6.508, 7.039], [0.0, 7.008, 7.039], [2.551, 7.509, 7.039], [-5.952, 3.504, 7.039], [-3.401, 4.005, 7.039], [-0.85, 4.505, 7.039], [1.7, 5.006, 7.039], [-1.7, 2.002, 7.039], [0.85, 2.503, 7.039], [0.0, 0.0, 7.039]]}}, {"contact_thickness": "6 planes", "contact_strains": [-0.0176, -0.0366], "area_A2": 119.18, "weight": 0.5, "values": {"electron_barrier_eV": 0.13, "hole_barrier_eV": 0.985, "work_function_of_slab_underside_eV": 5.268, "vacuum_level_change_on_adding_sheet_eV": -0.329, "rigid_work_of_separation_J_per_m2": 2.868, "spacing_between_outer_planes_A": 2.169}, "largest_force_eV_per_A": 0.038, "structure_from_learned_potential": {"cell_A": [[3.401, 10.012, 0.0], [-10.203, 5.006, 0.0], [0.0, 0.0, 32.663]], "symbols": ["Ti", "Ti", "S", "S", "S", "S", "S", "S", "Ti", "Ti", "S", "S", "S", "S", "S", "S", "Ti", "Ti", "S", "S", "S", "S", "S", "S", "Ti", "Ti", "S", "S", "S", "S", "S", "S", "Ti", "Ti", "S", "S", "S", "S", "S", "S", "Ti", "Ti", "S", "S", "S", "S", "S", "S", "Ti", "Ti", "S", "S", "S", "S", "S", "S", "Ru", "Ru", "Ru", "Ru", "Ru", "Ru", "Ru", "Ru", "Ru", "Ru", "Ru", "Ru", "Ru", "Ru", "Ru", "Ru", "Ru", "Ru", "Ru", "Ru", "Ru", "Ru", "Ru", "Ru", "Ru", "Ru", "Ru", "Ru", "Ru", "Ru", "Ru", "Ru", "Ru", "Ru", "Ru", "Ru", "Ru", "Ru", "Ru", "Ru", "Ru", "Ru", "Ru", "Ru", "Ru", "Ru", "Ru", "Ru", "Ru", "Ru", "Ru", "Ru", "Ru", "Ru", "Ru", "Ru", "Ru", "Ru", "Ru", "Ru", "Ru", "Ru", "Ru", "Ru", "Ru", "Ru", "Ru", "Ru", "Ru", "Ru", "Ru", "Ru", "Ru", "Ru", "Ru", "Ru", "Ru", "Ru", "Ru", "Ru", "Ru", "Ru", "Ru", "Ru", "Ru", "Ru", "Ru", "Ru", "Ru", "Ru", "Ru", "Ru", "Ru", "Ru", "Ru", "Ru", "Ru", "Ru", "Ru", "Ru", "Ru", "Ru", "Ru", "Ru", "Ru", "Ru", "Ru", "Ru", "Ru", "Ru", "Ru", "Ru", "Ru", "Ru", "Ru", "Ru", "Ru", "Ru", "Ru", "Ru"], "positions_A": [[-8.889, 16.218, 24.187], [-7.21, 18.754, 21.412], [-8.857, 17.232, 20.067], [-7.159, 17.247, 25.643], [-9.097, 19.834, 19.667], [-7.251, 20.243, 25.582], [-8.836, 18.699, 23.237], [-7.2, 16.223, 22.407], [-8.938, 21.227, 24.019], [-7.129, 23.707, 21.53], [-8.929, 22.912, 19.883], [-7.272, 22.278, 25.539], [-8.864, 25.589, 19.523], [-7.207, 25.212, 25.663], [-8.974, 23.803, 23.084], [-7.23, 21.246, 22.284], [-5.472, 16.229, 24.135], [-3.789, 18.903, 21.389], [-5.594, 17.685, 20.012], [-3.736, 17.257, 25.555], [-5.48, 19.958, 20.007], [-3.828, 20.198, 25.58], [-5.497, 18.755, 23.175], [-3.801, 16.272, 22.293], [-5.536, 21.241, 24.124], [-3.821, 23.806, 21.397], [-5.519, 22.505, 19.829], [-3.829, 22.233, 25.641], [-5.627, 24.922, 20.076], [-3.767, 25.223, 25.658], [-5.48, 23.72, 23.239], [-3.829, 21.314, 22.378], [-2.1, 11.229, 24.17], [-0.22, 13.671, 21.493], [-2.059, 12.843, 20.126], [-0.397, 12.236, 25.658], [-2.788, 15.123, 19.501], [-0.396, 15.228, 25.556], [-2.042, 13.736, 23.202], [-0.411, 11.209, 22.406], [-2.068, 16.202, 24.026], [-0.494, 19.084, 21.281], [-2.071, 17.892, 19.74], [-0.404, 17.266, 25.478], [-2.18, 20.437, 20.019], [-0.424, 20.228, 25.628], [-2.062, 18.802, 23.101], [-0.409, 16.162, 22.185], [-2.11, 21.259, 24.13], [-0.379, 23.885, 21.538], [-2.021, 22.703, 20.063], [-0.417, 22.269, 25.633], [-2.426, 25.288, 19.796], [-0.348, 25.231, 25.571], [-2.131, 23.787, 23.214], [-0.37, 21.349, 22.369], [-5.122, 12.987, 17.709], [-5.947, 10.506, 17.694], [-3.412, 11.016, 17.677], [-0.849, 11.506, 17.674], [-6.8, 8.026, 17.694], [-4.265, 8.497, 17.683], [-1.698, 8.975, 17.821], [0.873, 9.557, 17.716], [-7.694, 5.508, 17.842], [-5.085, 6.04, 17.703], [-2.534, 6.506, 18.085], [0.017, 7.029, 17.682], [2.531, 7.505, 17.712], [-5.927, 3.462, 17.889], [-3.383, 4.031, 17.662], [-0.862, 4.517, 17.688], [1.689, 5.01, 17.683], [-1.714, 2.041, 17.706], [0.851, 2.537, 17.68], [-0.004, 0.021, 17.685], [-3.684, 12.515, 15.617], [-4.535, 10.012, 15.617], [-1.984, 10.513, 15.617], [0.567, 11.013, 15.617], [-5.385, 7.509, 15.617], [-2.834, 8.01, 15.617], [-0.283, 8.51, 15.617], [2.267, 9.011, 15.617], [-6.235, 5.006, 15.617], [-3.684, 5.507, 15.617], [-1.134, 6.007, 15.617], [1.417, 6.508, 15.617], [-6.235, 12.014, 15.617], [-4.535, 3.004, 15.617], [-1.984, 3.504, 15.617], [0.567, 4.005, 15.617], [-7.086, 9.511, 15.617], [-0.283, 1.502, 15.617], [-7.936, 7.008, 15.617], [-8.786, 4.505, 15.617], [-5.102, 13.016, 13.433], [-5.952, 10.513, 13.433], [-3.401, 11.013, 13.433], [-0.85, 11.514, 13.433], [-6.802, 8.01, 13.433], [-4.251, 8.51, 13.433], [-1.7, 9.011, 13.433], [0.85, 9.511, 13.433], [-7.652, 5.507, 13.433], [-5.102, 6.007, 13.433], [-2.551, 6.508, 13.433], [0.0, 7.008, 13.433], [2.551, 7.509, 13.433], [-5.952, 3.504, 13.433], [-3.401, 4.005, 13.433], [-0.85, 4.505, 13.433], [1.7, 5.006, 13.433], [-1.7, 2.002, 13.433], [0.85, 2.503, 13.433], [0.0, 0.0, 13.433], [-3.684, 12.515, 11.278], [-4.535, 10.012, 11.278], [-1.984, 10.513, 11.278], [0.567, 11.013, 11.278], [-5.385, 7.509, 11.278], [-2.834, 8.01, 11.278], [-0.283, 8.51, 11.278], [2.267, 9.011, 11.278], [-6.235, 5.006, 11.278], [-3.684, 5.507, 11.278], [-1.134, 6.007, 11.278], [1.417, 6.508, 11.278], [-6.235, 12.014, 11.278], [-4.535, 3.004, 11.278], [-1.984, 3.504, 11.278], [0.567, 4.005, 11.278], [-7.086, 9.511, 11.278], [-0.283, 1.502, 11.278], [-7.936, 7.008, 11.278], [-8.786, 4.505, 11.278], [-5.102, 13.016, 9.096], [-5.952, 10.513, 9.096], [-3.401, 11.013, 9.096], [-0.85, 11.514, 9.096], [-6.802, 8.01, 9.096], [-4.251, 8.51, 9.096], [-1.7, 9.011, 9.096], [0.85, 9.511, 9.096], [-7.652, 5.507, 9.096], [-5.102, 6.007, 9.096], [-2.551, 6.508, 9.096], [0.0, 7.008, 9.096], [2.551, 7.509, 9.096], [-5.952, 3.504, 9.096], [-3.401, 4.005, 9.096], [-0.85, 4.505, 9.096], [1.7, 5.006, 9.096], [-1.7, 2.002, 9.096], [0.85, 2.503, 9.096], [0.0, 0.0, 9.096], [-3.684, 12.515, 7.0], [-4.535, 10.012, 7.0], [-1.984, 10.513, 7.0], [0.567, 11.013, 7.0], [-5.385, 7.509, 7.0], [-2.834, 8.01, 7.0], [-0.283, 8.51, 7.0], [2.267, 9.011, 7.0], [-6.235, 5.006, 7.0], [-3.684, 5.507, 7.0], [-1.134, 6.007, 7.0], [1.417, 6.508, 7.0], [-6.235, 12.014, 7.0], [-4.535, 3.004, 7.0], [-1.984, 3.504, 7.0], [0.567, 4.005, 7.0], [-7.086, 9.511, 7.0], [-0.283, 1.502, 7.0], [-7.936, 7.008, 7.0], [-8.786, 4.505, 7.0]]}, "structure_after_dft": {"cell_A": [[3.401, 10.012, 0.0], [-10.203, 5.006, 0.0], [0.0, 0.0, 32.663]], "symbols": ["Ti", "Ti", "S", "S", "S", "S", "S", "S", "Ti", "Ti", "S", "S", "S", "S", "S", "S", "Ti", "Ti", "S", "S", "S", "S", "S", "S", "Ti", "Ti", "S", "S", "S", "S", "S", "S", "Ti", "Ti", "S", "S", "S", "S", "S", "S", "Ti", "Ti", "S", "S", "S", "S", "S", "S", "Ti", "Ti", "S", "S", "S", "S", "S", "S", "Ru", "Ru", "Ru", "Ru", "Ru", "Ru", "Ru", "Ru", "Ru", "Ru", "Ru", "Ru", "Ru", "Ru", "Ru", "Ru", "Ru", "Ru", "Ru", "Ru", "Ru", "Ru", "Ru", "Ru", "Ru", "Ru", "Ru", "Ru", "Ru", "Ru", "Ru", "Ru", "Ru", "Ru", "Ru", "Ru", "Ru", "Ru", "Ru", "Ru", "Ru", "Ru", "Ru", "Ru", "Ru", "Ru", "Ru", "Ru", "Ru", "Ru", "Ru", "Ru", "Ru", "Ru", "Ru", "Ru", "Ru", "Ru", "Ru", "Ru", "Ru", "Ru", "Ru", "Ru", "Ru", "Ru", "Ru", "Ru", "Ru", "Ru", "Ru", "Ru", "Ru", "Ru", "Ru", "Ru", "Ru", "Ru", "Ru", "Ru", "Ru", "Ru", "Ru", "Ru", "Ru", "Ru", "Ru", "Ru", "Ru", "Ru", "Ru", "Ru", "Ru", "Ru", "Ru", "Ru", "Ru", "Ru", "Ru", "Ru", "Ru", "Ru", "Ru", "Ru", "Ru", "Ru", "Ru", "Ru", "Ru", "Ru", "Ru", "Ru", "Ru", "Ru", "Ru", "Ru", "Ru", "Ru", "Ru", "Ru"], "positions_A": [[-9.036, 16.285, 24.168], [-7.366, 18.779, 21.326], [-9.032, 17.271, 20.022], [-7.3, 17.321, 25.633], [-9.107, 19.869, 19.708], [-7.39, 20.307, 25.517], [-8.971, 18.754, 23.202], [-7.367, 16.294, 22.403], [-9.067, 21.298, 23.96], [-7.38, 23.852, 21.39], [-9.07, 22.876, 19.862], [-7.407, 22.344, 25.494], [-8.831, 25.571, 19.545], [-7.361, 25.299, 25.653], [-9.099, 23.886, 23.079], [-7.37, 21.32, 22.22], [-5.623, 16.321, 24.095], [-3.891, 18.911, 21.356], [-5.67, 17.649, 20.028], [-3.877, 17.348, 25.531], [-5.582, 19.994, 19.995], [-3.979, 20.283, 25.538], [-5.634, 18.828, 23.116], [-3.931, 16.346, 22.278], [-5.686, 21.316, 24.054], [-3.991, 23.807, 21.434], [-5.607, 22.483, 19.805], [-3.986, 22.32, 25.586], [-5.699, 25.028, 20.084], [-3.904, 25.294, 25.627], [-5.7, 23.792, 23.182], [-3.958, 21.355, 22.338], [-2.244, 11.321, 24.14], [-0.362, 13.761, 21.472], [-2.195, 12.885, 20.192], [-0.54, 12.324, 25.64], [-2.912, 15.166, 19.449], [-0.523, 15.305, 25.519], [-2.204, 13.836, 23.171], [-0.548, 11.296, 22.388], [-2.206, 16.291, 24.003], [-0.587, 19.107, 21.259], [-2.156, 17.855, 19.793], [-0.521, 17.342, 25.45], [-2.255, 20.438, 20.032], [-0.573, 20.311, 25.606], [-2.182, 18.853, 23.086], [-0.55, 16.237, 22.157], [-2.251, 21.335, 24.096], [-0.585, 23.95, 21.464], [-2.176, 22.693, 20.055], [-0.563, 22.353, 25.608], [-2.544, 25.146, 20.014], [-0.493, 25.323, 25.544], [-2.275, 23.845, 23.206], [-0.505, 21.404, 22.343], [-5.127, 12.984, 17.72], [-5.946, 10.508, 17.699], [-3.408, 11.013, 17.69], [-0.855, 11.504, 17.689], [-6.799, 8.027, 17.692], [-4.279, 8.496, 17.723], [-1.698, 8.969, 17.874], [0.875, 9.544, 17.748], [-7.667, 5.519, 17.676], [-5.078, 6.034, 17.71], [-2.546, 6.504, 17.817], [0.019, 7.026, 17.686], [2.535, 7.503, 17.713], [-5.926, 3.464, 17.918], [-3.38, 4.012, 17.69], [-0.856, 4.505, 17.708], [1.684, 5.001, 17.699], [-1.711, 2.021, 17.712], [0.862, 2.515, 17.697], [0.035, 0.008, 17.729], [-3.684, 12.515, 15.624], [-4.535, 10.012, 15.624], [-1.984, 10.513, 15.624], [0.567, 11.013, 15.624], [-5.385, 7.509, 15.624], [-2.834, 8.01, 15.624], [-0.283, 8.51, 15.624], [2.267, 9.011, 15.624], [-6.235, 5.006, 15.624], [-3.684, 5.507, 15.624], [-1.134, 6.007, 15.624], [1.417, 6.508, 15.624], [-6.235, 12.014, 15.624], [-4.535, 3.004, 15.624], [-1.984, 3.504, 15.624], [0.567, 4.005, 15.624], [-7.086, 9.511, 15.624], [-0.283, 1.502, 15.624], [-7.936, 7.008, 15.624], [-8.786, 4.505, 15.624], [-5.102, 13.016, 13.464], [-5.952, 10.513, 13.464], [-3.401, 11.013, 13.464], [-0.85, 11.514, 13.464], [-6.802, 8.01, 13.464], [-4.251, 8.51, 13.464], [-1.7, 9.011, 13.464], [0.85, 9.511, 13.464], [-7.652, 5.507, 13.464], [-5.102, 6.007, 13.464], [-2.551, 6.508, 13.464], [0.0, 7.008, 13.464], [2.551, 7.509, 13.464], [-5.952, 3.504, 13.464], [-3.401, 4.005, 13.464], [-0.85, 4.505, 13.464], [1.7, 5.006, 13.464], [-1.7, 2.002, 13.464], [0.85, 2.503, 13.464], [0.0, 0.0, 13.464], [-3.684, 12.515, 11.279], [-4.535, 10.012, 11.279], [-1.984, 10.513, 11.279], [0.567, 11.013, 11.279], [-5.385, 7.509, 11.279], [-2.834, 8.01, 11.279], [-0.283, 8.51, 11.279], [2.267, 9.011, 11.279], [-6.235, 5.006, 11.279], [-3.684, 5.507, 11.279], [-1.134, 6.007, 11.279], [1.417, 6.508, 11.279], [-6.235, 12.014, 11.279], [-4.535, 3.004, 11.279], [-1.984, 3.504, 11.279], [0.567, 4.005, 11.279], [-7.086, 9.511, 11.279], [-0.283, 1.502, 11.279], [-7.936, 7.008, 11.279], [-8.786, 4.505, 11.279], [-5.102, 13.016, 9.131], [-5.952, 10.513, 9.131], [-3.401, 11.013, 9.131], [-0.85, 11.514, 9.131], [-6.802, 8.01, 9.131], [-4.251, 8.51, 9.131], [-1.7, 9.011, 9.131], [0.85, 9.511, 9.131], [-7.652, 5.507, 9.131], [-5.102, 6.007, 9.131], [-2.551, 6.508, 9.131], [0.0, 7.008, 9.131], [2.551, 7.509, 9.131], [-5.952, 3.504, 9.131], [-3.401, 4.005, 9.131], [-0.85, 4.505, 9.131], [1.7, 5.006, 9.131], [-1.7, 2.002, 9.131], [0.85, 2.503, 9.131], [0.0, 0.0, 9.131], [-3.684, 12.515, 7.037], [-4.535, 10.012, 7.037], [-1.984, 10.513, 7.037], [0.567, 11.013, 7.037], [-5.385, 7.509, 7.037], [-2.834, 8.01, 7.037], [-0.283, 8.51, 7.037], [2.267, 9.011, 7.037], [-6.235, 5.006, 7.037], [-3.684, 5.507, 7.037], [-1.134, 6.007, 7.037], [1.417, 6.508, 7.037], [-6.235, 12.014, 7.037], [-4.535, 3.004, 7.037], [-1.984, 3.504, 7.037], [0.567, 4.005, 7.037], [-7.086, 9.511, 7.037], [-0.283, 1.502, 7.037], [-7.936, 7.008, 7.037], [-8.786, 4.505, 7.037]]}}], "notes_on_the_results": {"notes": ["in the first cell, the atoms of the sheet's lowest plane differ in height by 0.8 Å, so the barriers are means over unlike places", "in the second cell, the atoms of the sheet's lowest plane differ in height by 0.7 Å, so the barriers are means over unlike places", "in the slab's own method the sheet's conduction edge lies at −0.24 eV from the Fermi level, so with 0.1 eV of smearing electrons enter that band and hold the Fermi level there; the electron barrier uses HSE06's edge with its spin–orbit shift, which lies at +0.37 eV from that one", "a bond in the sheet has changed by over 10%, so the barriers only say where the free sheet's edges would lie"]}, "run_times": ["starting structure from the learned potential PET-MAD, 2 runs (156 to 176 atoms): 130 to 213 s each on 16 vCPUs (AMD EPYC).", "r²SCAN+rVV10 relaxation in our DFT code, 2 runs (156 to 176 atoms): 1,650 to 2,753 s each on 60 vCPUs (AMD EPYC).", "r²SCAN+rVV10 single point in our DFT code, 2 runs (156 to 176 atoms): 292 to 330 s each on 60 vCPUs (AMD EPYC).", "r²SCAN+rVV10 single points on the whole and its two parts in our DFT code, 2 runs (156 to 176 atoms): 199 to 541 s each on 60 vCPUs (AMD EPYC)."]}